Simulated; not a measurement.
{"formula": "Ca3Al2O6", "space_group": "I4/mmm", "property": "point defect", "of": {"defect": "Al on Ca's site", "site": ["Ca", "2a", 0, 0, 0]}, "method": {"name": "r²SCAN supercell at one k-point, searched from several starting structures in PBEsol, relaxed in VASP, given its energies by single points in our DFT code, corrected for its size, and set against HSE06's band edges", "program": "VASP 6.6.1 for the supercells' structures, with our DFT code for their energies, our DFT code for the band edges and the permittivity, and pydefect 0.10.1 for the correction", "known_error": "This sort of defect wasn't checked systematically, but donors' levels deeper than 0.1 eV were 0.4 eV from measured ones on average, and anion vacancies' 0.6 eV; formation energies were 0.5 eV off for Schottky and Frenkel pairs, nearly all in halides, and a like calculation of neutral oxygen vacancies was 0.8 eV off. All those tests but the oxygen vacancies' had VASP's energies for the supercells, and not our DFT code's. The cells weren't relaxed again in our DFT code, which would usually change the energies only slightly. A capture's relaxation and emission peak are more sensitive to that."}, "notes": ["Charges from +1 to −1 were calculated, in a supercell of 99 atoms whose images lie 11.0 Å apart. There, at one mean-value k-point, away from Γ, VASP relaxed eleven defect structures with PBEsol, and then, with r²SCAN, the best at each charge that the defect held. A relaxation stops, often at its first step in the second functional, once it is predicted to gain under 4 meV more in the first or 8 meV in the second, and that gain is counted. One that runs out of steps may have up to 50 meV left. The size correction (after Kumagai and Oba) uses a static permittivity of 12.1 to 17.3 by axis. Of two sites it is on the one that is lowest at a charge of +1, by 0.47 eV in PBEsol. Its other charges were started only there, and on another site its levels may differ.", "The remaining notes are on the crystal's structure and ground state.", "The gap in r²SCAN is typically 20 to 30% too narrow, by our tests."], "caution": "Some of these results are doubtful; see the notes after them.", "values": {"host_band_gap_eV": 4.21, "stable_charges": [1, 0], "transition_levels": [{"charges": "+1/0", "above_valence_band_eV": 3.74, "below_conduction_band_eV": 0.47}], "formation_energy_with_fermi_level_at_valence_band_top_eV": {"+1": -1.5, "0": 2.24, "-1": 6.77}, "formation_energy_with_fermi_level_in_mid_gap_eV": 0.61, "growth_for_these_energies": {"favours_the_defect": "most", "chemical_potentials_from_elements_at_0_K_eV": {"Al": -0.11, "Ca": -0.88}, "in_equilibrium_with": ["the phases into which the crystal would decompose, in its place", "solid CaO from the Materials Project", "solid Ca₂Al₂O₅ from the Materials Project", "solid CaAl₂ from the Materials Project"]}, "opposite_growth": {"chemical_potentials_from_elements_at_0_K_eV": {"Al": -6.8, "Ca": -5.34}, "in_equilibrium_with": ["the phases into which the crystal would decompose, in its place", "O₂ gas at 1000 K and 1 bar", "solid CaO from the Materials Project", "solid Ca₂Al₂O₅ from the Materials Project"], "adds_to_formation_energy_eV": 2.23}, "unpaired_electrons": {"+1": 0, "0": 1}, "capture_of_a_carrier": {"charge_before": 0, "captures": "hole", "zero_phonon_line_eV": 3.74, "relaxation_energy_eV": 1.31, "mean_phonon_energy_meV": 72, "huang_rhys_factor": 18.0, "classical_barrier_to_nonradiative_capture_eV": 1.13, "emission_peak_if_radiative_eV": 2.43, "emission_width_at_300_K_eV": 0.77}}, "structure": {"cell": {"a": 3.655, "c": 18.892}, "sites": [["Ca", "2a", 0, 0, 0], ["Ca", "4e", 0, 0, 0.1829], ["Al", "4e", 0, 0, 0.3975], ["O", "4e", 0, 0, 0.3031], ["O", "8g", 0, 0.5, 0.0832]], "relaxed_in": "r²SCAN", "starting_structure": "a calculated one from the Open Quantum Materials Database"}, "ground_state": {"method": "r²SCAN", "program": "our DFT code", "energy_above_hull_meV_per_atom": 42, "magnetic_order": "none"}, "notes_on_the_results": {"notes": ["Aligned by the mean electrostatic potential, HSE06's valence-band top lies 0.82 eV below r²SCAN's, and its conduction-band bottom 0.18 eV above r²SCAN's, whose gap is 3.21 eV with the supercell's settings. Unless it is said below, a deep level stays put while those edges move, so its depth changes by that edge's shift.", "The formation energies and levels are from single points in our DFT code with r²SCAN, at the same k-point, on the structures that VASP relaxed: the perfect cell's and the defect's at charges of +1, 0 and −1. The elements' energies are our DFT code's too, as the chemical potentials are. The structures, the spins, the orbitals that decide which states count and the relaxation that follows a capture are VASP's. So are r²SCAN's own gap and band edges above.", "No negative state was found to be stable in the gap (though the crossing (0/−1) lies only 0.32 eV inside the conduction band).", "At a charge of +1, it has 5 O at 1.87 to 2.60 Å, where Ca had 8 O at 2.41 Å (of which 3 O are now 2.63 Å away). At a charge of 0, with one unpaired electron, it has 6 O at 1.86 to 2.61 Å, where Ca had 8 O at 2.41 Å (of which 2 O are now 2.63 Å away).", "At a charge of −1 it or the atoms near it can rearrange, but the best such structure that was found misses being stable by 0.32 eV where it comes nearest: it has 4 O at 1.86 Å, where Ca had 8 O at 2.41 Å (of which 4 O are now 3.26 Å away), and lies 1.0 Å off the site.", "These energies put the crystal 42 meV per atom above its competing phases of other formulas, so it is taken as level with them, which narrows the chemical potentials' range or fixes them.", "At a charge of 0 the defect can capture a hole from the valence-band top, which frees 3.74 eV. The atoms then move, by 1.8 amu^½ Å in mass-weighted distance, and give 1.31 eV to phonons, so the emission peaks at 2.43 eV. Of that relaxation, 0.28 eV is the correction for the cell's size, mostly for the ions' polarisation beyond it. The motion and its forces are only those within the cell. By the forces that set off that motion, the phonons' mean energy is 72 meV, and so the Huang–Rhys factor is 18. That makes the band 0.72 eV wide at half its height in the cold, and 0.77 eV at 300 K. The two states' parabolas cross 1.1 eV up, which is the classical barrier to capture without light. Any error in HSE06's gap passes into these energies. Stiff modes rule the phonons' mean energy, so the Huang–Rhys factor is a lower bound. In our tests in GaN, this method's emission peaks were 0.15 to 0.9 eV too low.", "Not every starting structure settled in the search for a distortion that traps an electron at a charge of +1, so a lower state at a charge of 0 may have been missed.", "O₂ is taken as no richer than at 1000 K and 1 bar, and all else is at 0 K. With the Fermi level less than 1.50 eV above the valence-band top its energy is below zero, so it would form until it had pushed the Fermi level back.", "Only the nearest neighbours are listed, so longer bonds may be left out. HSE06 often makes so wide a gap too narrow, by a few tenths of an eV or, in the widest, by over 2 eV, so levels may lie further from one edge or both than is given, and one just inside the true gap may be missed. The edges' error also passes into the formation energies of charged states, and of those with a shallow or localised carrier."]}, "run_times": {"this_property": ["Our DFT code, r²SCAN single point, 5 runs: from 6 s (11 atoms, 100 k-points) to 65 s (99 atoms, 1 k-point, spin-polarised) on 4 vCPUs (Intel Xeon), summing to 2.5 min.", "Our DFT code, HSE06 single point with band energies (11 atoms, 49 k-points, bands at 1 k-point): 10 s on 16 vCPUs (AMD EPYC).", "Our DFT code, r²SCAN single point with band energies (11 atoms, 144 k-points, bands at 4 k-points): 5 s on 4 vCPUs (Intel Xeon 6975P-C).", "Our DFT code, r²SCAN DFPT Γ-point phonons, permittivity and Born charges with their ground state (11 atoms, 100 k-points, further k-points of its own for the field's response): 15 s on 16 vCPUs (AMD EPYC).", "pydefect, finite-size charge corrections, 13 runs: 2 to 3 s each on 4 vCPUs, summing to 29 s.", "Its runs, timed or not, include those on the perfect crystal, and any on an element, but not those behind its hull of competing phases."]}}